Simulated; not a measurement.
{"formula": "Sc8As3PSe4", "space_group": "R-3m", "property": "relaxed structure and formation energy", "method": {"name": "r²SCAN", "program": "dft", "known_error": "On compounds other than oxides and halides in our tests, it missed measured formation enthalpies by 0.06 eV per atom and volumes by 1.6% on average. Its competing phases and elements may have used any of our builds. Put on one zero, their energies agreed within 0.13 meV per atom in nine of ten, but about one magnetic run in fifty ended in another state."}, "notes": ["A learned potential took the relaxation's first steps, and DFT finished it. No distortion of lower symmetry was looked for, except any that an order of spins or orbitals brings, so the crystal may be unstable against one.", "The hull is built from a list of measured and predicted phases of these elements, in the same method. Most of those were relaxed by a learned potential and then loosely by DFT, which in a few left the potential's cell as it was.", "In our tests the cohesive energies of 22 transition metals missed by 0.4 eV per atom on average, and a compound carries its elements' errors in proportion.", "The states at the Fermi level are averaged over about 0.1 eV.", "A label such as Sc1 counts that element's sites, in the structure's order.", "The formation energy is relative to hcp Sc (ferromagnetic in r²SCAN, unlike the real metal; the moments lower that metal by about 40 meV per Sc atom), black As (not its usual form), black P (measured enthalpies usually start from red P or else from white P, which lies higher) and trigonal Se.", "Our list of phases has no other structure of this formula, so none was compared."], "values": {"formation_energy_eV_per_atom": -1.782, "energy_above_hull_meV_per_atom": 9, "cohesive_energy_eV_per_atom": 5.18, "band_gap_eV": 0.0, "states_at_fermi_level_per_eV_per_atom": 0.42, "unenhanced_sommerfeld_coefficient_mJ_per_K2_per_mol_of_atoms": 0.99, "density_g_per_cm3": 4.76, "volume_Å3_per_atom": 20.3, "magnetic_order": "none", "dimensions_of_bonding": 3, "is_polar": false, "nearest_neighbours_Å": {"Sc–P": 2.63, "Sc–As": 2.68, "Sc–Se": 2.78}, "neighbours": {"Sc1": "3 As at 2.68 Å and 3 Se at 2.78 Å [ScAs₃Se₃ octahedron]", "Sc2": "1 P at 2.63 Å, 2 As at 2.68 Å, 3 Se (2 at 2.78 and 1 at 2.83 Å) and 7 Sc at 3.66 to 3.84 Å [ScPAs₂Se₃ octahedron, angles 86 to 93°]", "As": "6 Sc at 2.68 Å", "P": "6 Sc at 2.63 Å", "Se1": "6 Sc at 2.83 Å", "Se2": "6 Sc at 2.78 Å"}, "lowest_mixture_of_other_formulas": [{"formula": "Sc2AsSe", "space_group": "P6_3/mmc", "share_of_atoms": 0.75, "formation_energy_eV_per_atom": -1.767, "structure_is_from": "Alexandria"}, {"formula": "Sc2PSe", "space_group": "P6_3/mmc", "share_of_atoms": 0.25, "formation_energy_eV_per_atom": -1.861, "structure_is_by_analogy": true}], "energy_above_that_mixture_meV_per_atom": 9}, "structure": {"cell": {"a": 7.689, "c": 19.034}, "sites": [["Sc", "6c", 0, 0, 0.2451], ["Sc", "18h", 0.1634, 0.8366, 0.5771], ["As", "9d", 0.5, 0, 0.5], ["P", "3b", 0, 0, 0.5], ["Se", "3a", 0, 0, 0], ["Se", "9e", 0.5, 0, 0]], "relaxed_in": "r²SCAN", "before_relaxation": {"source": "a calculated one from the Alexandria database", "space_group": "R-3m", "cell": {"a": 7.706, "c": 19.064}, "sites": [["Sc", "6c", 0, 0, 0.2456], ["Sc", "18h", 0.1632, 0.8368, 0.5774], ["As", "9d", 0.5, 0, 0.5], ["P", "3b", 0, 0, 0.5], ["Se", "3a", 0, 0, 0], ["Se", "9e", 0.5, 0, 0]]}}, "notes_on_the_results": {"notes": ["Through its 3 As and 3 Se, Sc1 shares edges with 12 Sc, and corners with 6 Sc (Sc–As/Se–Sc 180°). Through its 2 As, 1 P and 3 Se, Sc2 shares edges with 12 Sc, and corners with 6 Sc (Sc–P/As/Se–Sc 180°).", "No lower state came from starting with parallel or opposed spins."]}, "run_times": {"relaxation_and_ground_state": ["The learned potential PET-MAD, first guess at the structure, which DFT may not use (16 atoms): 13 s on 4 vCPUs (AMD EPYC).", "r²SCAN single point, 3 runs (16 atoms): from 11 s (5×5×5 k-mesh, light settings) to 19 s (3×3×3 k-mesh, spin-polarised) on 4 vCPUs (AMD EPYC), summing to 44 s.", "r²SCAN single point, 9 runs: from 9 s (16 atoms, 5×5×5 k-mesh, spin-polarised, light settings) to 16 s (16 atoms, 9×9×9 k-mesh) on 16 vCPUs (AMD EPYC), summing to 1.7 min.", "r²SCAN relaxation (16 atoms, 5×5×5 k-mesh, 4 steps): 9 s on 16 vCPUs (AMD EPYC).", "r²SCAN single point with band energies (16 atoms, 5×5×5 k-mesh, bands at 101 k-points): 20 s on 16 vCPUs (AMD EPYC).", "Together these used 38 vCPU-minutes."]}}